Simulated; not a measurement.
{"formula": "CsNdP4O12", "space_group": "P2_1/c", "property": "effective masses", "method": {"name": "r²SCAN without spin–orbit coupling or phonons, as the bare bands' conductivity masses, averaged over each edge's carriers at 300 K", "program": "Our DFT code and BoltzTraP2 26.3.1"}, "notes": ["A carrier's mass is the harmonic mean over directions.", "The distance to the next band is the least at one k-point, among the states within 0.1 eV of the edge.", "A density-of-states mass gives the effective density of states at 300 K, and can lie under the conductivity mass where a band isn't parabolic.", "Real 4f levels, which are left out, can lie within the gap, and then take the place of a band edge.", "Values are capped at 50 mₑ. A heavier mass is only rough, and the interpolation's noise can make it far too light.", "Coordinates of k are in the reciprocal axes of the conventional cell.", "The remaining notes are on the crystal's structure and ground state.", "Nd is calculated as trivalent, with its 4f electrons held in the core, so their moment and levels are left out. Its PAW file is pslibrary's, regenerated with an added f projector that was set by agreement with VASP.", "The gap in r²SCAN is usually too narrow, but the 4f levels that are left out, above all Pr's and Tb's, can really lie inside a wide gap, and make the real one narrower still."], "caution": "Some of these results are doubtful; see the notes after them.", "structure": {"cell": {"a": 10.494, "b": 9.077, "c": 13.041, "beta": 124.07}, "sites": [["Cs", "4e", 0.2259, 0.0644, 0.0406], ["Nd", "4e", 0.317, 0.7264, 0.8184], ["P", "4e", 0.0317, 0.0294, 0.2848], ["P", "4e", 0.1992, 0.6029, 0.0254], ["P", "4e", 0.3246, 0.1751, 0.3642], ["P", "4e", 0.3846, 0.0945, 0.741], ["O", "4e", 0.0443, 0.5401, 0.9038], ["O", "4e", 0.0754, 0.5809, 0.7246], ["O", "4e", 0.123, 0.5975, 0.2943], ["O", "4e", 0.1609, 0.7055, 0.0936], ["O", "4e", 0.1596, 0.1579, 0.3451], ["O", "4e", 0.2649, 0.0505, 0.5993], ["O", "4e", 0.2767, 0.2063, 0.756], ["O", "4e", 0.3002, 0.6577, 0.9873], ["O", "4e", 0.3693, 0.0364, 0.3315], ["O", "4e", 0.4224, 0.5356, 0.3227], ["O", "4e", 0.4275, 0.2453, 0.4872], ["O", "4e", 0.4868, 0.6794, 0.7473]], "relaxed_in": "r²SCAN", "starting_structure": "a measured one from the Crystallography Open Database"}, "values": {"electron_mass_mₑ": 0.65, "electron_masses_by_direction_mₑ": {"at 6° from c": 0.62, "along b": 0.64, "at 6° from the normal to the bc plane": 0.68}, "electron_density_of_states_mass_mₑ": 0.62, "effective_density_of_conduction_states_at_300_K_per_cm3": 1.2e+19, "conduction_bottom_at": "Γ", "distance_to_the_next_conduction_band_eV": 0.26, "hole_mass_mₑ": 31, "hole_masses_by_direction_mₑ": {"at 4° from a": 14, "along b": "over 50", "at 4° from the normal to the ab plane": "over 50"}, "hole_density_of_states_mass_mₑ": 18, "effective_density_of_valence_states_at_300_K_per_cm3": 1.9e+21, "valence_top_at": "near k = (0.16, 0.06, 0.39)", "distance_to_the_next_valence_band_eV": 0.0}, "ground_state": {"method": "r²SCAN", "program": "our DFT code", "energy_above_hull_meV_per_atom": 0, "magnetic_order_without_4f_moments": "none"}, "notes_on_the_results": {"notes": ["The valence band comes within 0.02 eV of its top at Γ too.", "Holes, whose edge lies at a point near k = (0.16, 0.06, 0.39): 13.6 mₑ at 4° from a, 71 along b and 120 at 4° from the normal to the ab plane, with a harmonic mean of 31.3. Their band comes within 0.02 eV of that edge at Γ, where the gap counts as direct. Their density-of-states mass, with all bands and valleys, is 17.6 mₑ. At the edge's own wavevector, the next band lies 0.03 eV lower. Among the states within 0.1 eV of the edge, that vertical distance falls to zero."], "on_the_method": {"known_error": "We have no test on bands as narrow as its holes', whose masses depend strongly on the functional, and whose real carriers often hop as small polarons."}}, "run_times": {"this_property": ["Our DFT code, r²SCAN single point with band energies, 6 runs (72 atoms, 12 k-points): from 16 s (bands at 1 k-point) to 7.4 min (bands at 320 k-points) on 16 vCPUs (Intel Xeon), summing to 15 min.", "BoltzTraP2, band interpolation and Boltzmann transport (72 atoms, 22 bands, 224 irreducible k-points): 5 s on 4 vCPUs (Intel Xeon).", "Together these used 4.0 vCPU-hours."]}}